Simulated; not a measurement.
{"formula": "NiAl2O4", "space_group": "Imma", "property": "electronic permittivity and Born charges", "method": {"name": "HSE06 perturbation theory, with the ions held, on the structure from r²SCAN+U (U = 2.4 eV on Ni), in its magnetic order and averaged over that order's domains", "program": "dft", "known_error": "In our tests of HSE06 on 15 magnetic insulators, beside four in which it gave no value or didn't finish, the electronic permittivity was typically 6% from the measured one, and no crystal's mean error was much over 10%, except in two compounds of Eu, whose values were 20 and 51% too high."}, "notes": ["The indices and the reflectance, at normal incidence, hold well below the gap and above the vibrations, and the polarisability is by Clausius and Mossotti's relation. A single permittivity is a mean over directions, and the single index and the reflectance follow from the mean electronic permittivity. The principal indices are listed lowest first, and the birefringence is their spread.", "Tensors have x along a and y in the plane of a and b, and a Born tensor is that of the atom at its site's listed position, with a row for each direction of the field. An element's sites are numbered in the structure's order.", "The structure's stability wasn't tested in HSE06.", "The remaining notes are on the crystal's structure and ground state.", "In our tests on oxides of divalent Mn or Ni, the gap in r²SCAN with a U was mostly too narrow, by up to 1.8 eV.", "r²SCAN+U can choose the wrong magnetic order, or give one to a crystal that really has none."], "caution": "The crystal's structure or ground state is in some doubt; see the notes after the results.", "values": {"electronic_permittivity": 3.33, "refractive_index": 1.82, "principal_refractive_indices": [1.821, 1.822, 1.83], "birefringence": 0.009, "reflectance_below_the_gap": 0.085, "electronic_polarisability_Å3_per_formula_unit": 6.9, "electronic_permittivity_tensor": [[3.32, 0, 0], [0, 3.35, 0], [0, 0, 3.32]], "born_charges_e": [{"site": "Ni", "mean": 2.04, "tensor": [[1.93, 0, 0], [0, 2.14, 0], [0, 0, 2.03]]}, {"site": "Al1", "mean": 2.98, "tensor": [[2.86, 0, 0], [0, 3.13, 0.1], [0, 0.06, 2.95]]}, {"site": "Al2", "mean": 3.0, "tensor": [[3.07, 0, 0.12], [0, 2.91, 0], [0.17, 0, 3.01]]}, {"site": "O1", "mean": -1.98, "tensor": [[-1.85, 0, 0], [0, -2.13, 0.14], [0, 0.21, -1.98]]}, {"site": "O2", "mean": -2.02, "tensor": [[-2.09, 0, 0.18], [0, -1.96, 0], [0.2, 0, -2.02]]}]}, "measured": ["Measured on Ni(AlO2)2 (Fd-3m): refractive index 1.875 (at 589 nm)."], "structure": {"cell": {"a": 5.689, "b": 5.861, "c": 7.936}, "sites": [["Ni", "4e", 0, 0.25, 0.6344], ["Al", "4a", 0, 0, 0], ["Al", "4c", 0.25, 0.25, 0.25], ["O", "8h", 0, 0.0358, 0.2382], ["O", "8i", 0.2214, 0.25, 0.0096]], "relaxed_in": "r²SCAN+U (U = 2.4 eV on Ni)", "starting_structure": "a calculated one from the Materials Project"}, "ground_state": {"method": "r²SCAN+U", "program": "dft", "energy_above_hull_meV_per_atom": 60, "magnetic_order": "antiferromagnetic"}, "notes_on_the_results": {"notes": ["The remaining notes are on the crystal's structure and ground state.", "The crystal's relaxation began in space group Fd-3m with 14 atoms in the primitive cell, and didn't keep that symmetry.", "The crystal lies 60 meV per atom above another structure of this formula, one from OQMD in space group P4_122."]}, "run_times": {"this_property": ["HSE06 single point (28 atoms, 3×3×3 k-mesh, spin-polarised): 3.8 min on 16 vCPUs (AMD EPYC).", "HSE06 DFPT permittivity and Born charges with their ground state (28 atoms, 3×3×3 k-mesh, spin-polarised): 13 min on 16 vCPUs (AMD EPYC).", "Together these used 4.4 vCPU-hours."]}}